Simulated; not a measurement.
{"formula": "Os", "space_group": "P6_3/mmc", "property": "the elastic constants, and the bulk, shear and Young's moduli", "method": {"name": "small strains, starting from the crystal as relaxed in r²SCAN", "program": "VASP 6.6.1", "run_in": "r²SCAN", "as_run": ["VASP strained the relaxed crystal, in r²SCAN."], "in_general": "The cell is strained slightly along each independent direction, its atoms are relaxed, and the elastic constants are read from the stresses, in the ground state's own method and magnetic order. The moduli are Hill's means for a dense polycrystal at 0 K. They say how a perfect crystal gives at first, and nothing of when it yields or breaks. Our DFT code, VASP or ABINIT gives the forces and stresses, and our own scripts fit the constants to them. Outside our DFT code they also relax the atoms, and they correct VASP's stress for its cutoff."}, "notes": ["VASP strained the relaxed crystal, in r²SCAN."], "values": {"bulk_modulus_in_GPa": 433, "shear_modulus_in_GPa": 281, "Young's_modulus_in_GPa": 693}, "structure": {"cell": {"a": 2.738, "c": 4.317}, "sites": [["Os", "2c", "1/3", "2/3", 0.25]], "relaxed_in": "r²SCAN", "starting_structure": "a measured one from the Crystallography Open Database"}, "notes_on_the_results": {"notes": ["Elastic constants in GPa (atoms relaxed under strains of about 2%, x along a and y in the plane of a and b): C₁₁ = 789, C₁₂ = 242, C₁₃ = 236, C₃₃ = 891, C₄₄ = 274.", "A polycrystal, by Hill's mean: bulk modulus 433 GPa, shear modulus 281 GPa, Young's modulus 693 GPa, Poisson's ratio 0.23."]}, "run_times": {"this_calculation": ["The learned potential PET-OMat, finite-difference Hessian to precondition DFT's relaxation, 4 runs (2 atoms): 1 to 9 s each on 4 vCPUs (AMD EPYC), summing to 20 s.", "VASP, r²SCAN relaxation in a fixed cell for the elastic constants, 2 runs (2 atoms, 17,100 k-points, 1 step): 50 to 63 s each on 16 vCPUs (AMD EPYC).", "VASP, r²SCAN relaxation in a fixed cell for the elastic constants, 2 runs (2 atoms, 17,100 k-points, 2 steps): 4.8 to 4.9 min each on 32 vCPUs (AMD EPYC).", "Together these used 5.7 vCPU-hours."]}}